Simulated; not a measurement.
{"formula": "CaRhF5", "space_group": "C2/c", "property": "orbital make-up of the electronic states", "method": {"name": "r²SCAN, with Löwdin's projections of the states", "program": "our DFT code", "known_error": "In our tests on 61 crystals, our DFT code and VASP agreed within 0.05 eV on a centre and 1 point on a share nine times in ten, but another choice of orbitals often changes a share by 10 to 60% of itself, and typically moves a centre by 0.1 eV, or by 0.3 for an early metal's d and 0.7 for a metal's p."}, "notes": ["Our DFT code projects the states on free atoms' orbitals, made orthogonal by Löwdin's method, and our own script averages over energy, so counts and shares are approximate.", "A shell's centre is the mean energy of the middle 80% of its filled states, over all its element's atoms, and its marks are the means around their 10% and 90% points. Its count includes its share of the bonds, so a formally empty shell has one too.", "What a shell has below the lowest energy that is counted, as in the 2s bands of N, O and F, is left out, so its count can be short.", "Energies are from the valence-band top, and states are counted down to −12 eV. A shell may have gaps between its marks, so its centre is a mean and needn't be a level. Weight in a distant band can pull a mark far out, and the centre too.", "The shares of the highest filled and the lowest empty state are means over any states that are degenerate with them. Those within 0.3 eV can differ, since a flatter band nearby can outweigh that state.", "The rest of the states lies in shells that aren't named, such as most elements' outer s, or in no orbital, as between the atoms. Most metals' empty p shells aren't projected on, so their neighbours' counts and shares take in part of that weight.", "The empty d shell of Ca is projected on for the shares, and not for the counts.", "The d shell of Ca is wide enough to take in part of the neighbours' states, so its weight in the filled states can be too high.", "The remaining notes are on the crystal's structure and ground state.", "In our tests on compounds of Rh, Ir, Pd, Pt or Au with oxygen or a halogen, the gap in r²SCAN was typically 30 to 50% narrower than HSE06's, which may itself be too wide."], "values": {"filled_shells": {"Rh 4d": {"electrons_per_atom": 7.0, "centre_eV": -2.09, "lower_mark_eV": -6.4, "upper_mark_eV": -0.2}, "F 2p": {"electrons_per_atom": 5.6, "centre_eV": -4.4, "lower_mark_eV": -6.4, "upper_mark_eV": -2.6}}, "shares_within_0.3_eV_of_the_valence_band_top_percent": {"Rh 4d": 71, "F 2p": 28, "Ca 3d": 1, "the rest": 1}, "shares_within_0.3_eV_of_the_conduction_band_bottom_percent": {"Rh 4d": 73, "F 2p": 18, "Ca 3d": 1, "the rest": 8}, "shares_of_the_highest_filled_state_percent": {"Rh 4d": 69, "F 2p": 30, "the rest": 1}, "shares_of_the_lowest_empty_state_percent": {"Rh 4d": 74, "F 2p": 16, "Ca 3d": 1, "the rest": 9}}, "structure": {"cell": {"a": 9.096, "b": 6.588, "c": 7.59, "beta": 114.59}, "sites": [["Ca", "4e", 0, 0.459, 0.25], ["Rh", "4a", 0, 0, 0], ["F", "4e", 0, 0.0925, 0.25], ["F", "8f", 0.0124, 0.2981, 0.9713], ["F", "8f", 0.2356, 0.0254, 0.6226]], "relaxed_in": "r²SCAN", "starting_structure": "a calculated one from the Alexandria database"}, "ground_state": {"method": "r²SCAN", "program": "our DFT code", "energy_above_hull_meV_per_atom": 33, "magnetic_order": "none"}, "run_times": {"this_property": ["Our DFT code, r²SCAN single point with density of states, 2 runs (14 atoms, 100 k-points, 968-point k-mesh for the density of states): 25 to 26 s each on 16 vCPUs (AMD EPYC).", "Of these, the runs added for the analysis of the shells (methods run: r²SCAN) used 6.7 vCPU-minutes.", "Of these, the runs added for the analysis of the band edges (methods run: r²SCAN) used 6.9 vCPU-minutes.", "A calculation may also rest on runs that weren't added for it."]}}